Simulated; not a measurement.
{"molecule": "Rh(NH2)(OAc)2", "what": "The cross section and rate for the ionisation of bis(acetato)(amido)rhodium by electrons, with its polarisability, in the gas", "formula": "C4H8NO4Rh", "ligands": {"NH2": "amido", "OAc": "acetato"}, "about": "Each species is calculated as one molecule in vacuum, in its lowest form found. Molecules are chosen to fill series, and some have never been made.", "series": ["The ions of Rh(OAc)2X, in the gas", "The ions of Rh(NH2)X2, in the gas", "The ions of Rh(NH2)₃₋ₙ(OAc)ₙ, in the gas"], "method": {"structure": "The lowest form found of the neutral, a singlet, from starts that the learned potential OrbMol-v2 proposed. It was relaxed in ωB97X-D3(BJ), in PySCF.", "cross_section": "The binary-encounter-Bethe (BEB) model of Kim and Rudd (Phys. Rev. A 50, 3954), a formula with no fitted constant, on the binding and kinetic energies of Hartree–Fock orbitals from PySCF 2.15.1. Those are in def2-TZVP. The level with the largest share (87%) of the orbital that ωB97X-D3(BJ)'s ion lacks is moved to ωB97M-V's vertical ionisation energy, as is any that lies above that, and the others keep Hartree–Fock's energies, which are often too deep. The rates depend strongly on those levels, so they're rougher than the peak. It's the total over all the ions that a collision gives, but leaves out excitation followed by autoionisation. Orbitals of like energies are listed together. Atoms beyond Ne have that basis uncontracted, and SBKJC core potentials, after Huo and Kim (Chem. Phys. Lett. 319, 576). Ionisation from those cores is left out.", "on_G₀W₀'s_levels": "The same sum, on ωB97X-D3(BJ)'s orbitals in that basis, with their binding energies from PySCF's G₀W₀ (density-fitted, by analytic continuation), and with no level moved. Each estimates a band of the photoelectron spectrum, without spin–orbit coupling, though beyond about 20 eV a real band often breaks up into satellites. Levels that DFT puts deeper than 40 eV only keep DFT's energies, and are marked so. A level's make-up is Löwdin's, in the free atoms' orbitals.", "dipole_and_polarisability": "ωB97M-V without its VV10 term, in PySCF, with all electrons in x2c-TZVPPall and diffuse functions. The polarisability is the electronic part alone, from the dipole in small static fields."}, "checks_against_measurements": ["On 1 measured peak cross section of a transition metal's compound, BEB on Hartree–Fock's levels is off by 0.30 Å² (2.0%), but that is too few to judge. BEB on G₀W₀'s levels is off by 9.7%.", "The rates, and the cross sections away from the peak, aren't checked.", "On 23 measured first photoelectron bands of transition metals' compounds (mostly closed shells), G₀W₀ is off by a mean of 0.25 eV (2.6%) and at most 0.7 eV, which passes the limit of 5% that was set beforehand. Their deeper levels aren't checked.", "On 16 measured polarisabilities (of hydrides, halides, three metallocenes and OsO4), ωB97M-V is off by a mean of 0.31 Å³ (3.6%), which passes the limit of 6% that was set beforehand, as do its trends. It had no case like this one, so this counts as unchecked."], "doubts": ["Some of these results are doubtful; see the notes after them."], "vertical_ionisation_energy_eV": {"ωB97M-V": 8.58, "PBE0-D3(BJ)": 8.21, "r²SCAN-D4": 7.89, "B2GP-PLYP-D3(BJ)": 8.19}, "Hartree–Fock_orbitals_[binding_eV,kinetic_eV,electrons]": [[11.1, 47.0, 2], [11.4, 70.2, 2, "moved to the ionisation energy"], [12.2, 72.5, 2], [12.4, 64.0, 2], [12.7, 63.1, 2], [13.4, 63.8, 4], [13.8, 66.4, 4], [14.3, 61.5, 2], [15.2, 38.0, 4], [15.5, 33.4, 4], [16.9, 49.4, 2], [17.4, 39.2, 2], [18.2, 48.1, 6], [18.8, 51.8, 4], [19.0, 44.6, 2], [20.9, 59.8, 4], [27.7, 38.8, 4], [30.6, 51.9, 2], [36.0, 77.4, 4], [39.4, 67.3, 4], [66.9, 65.6, 6], [104.6, 43.6, 2], [307.9, 436.0, 8], [423.7, 601.9, 2], [559.5, 794.4, 8]], "BEB_cross_section_Å²": {"10 eV": 0.157, "12 eV": 0.449, "15 eV": 1.63, "20 eV": 5.22, "30 eV": 11.8, "50 eV": 18.1, "70 eV": 20.2, "100 eV": 20.6, "200 eV": 17.5, "500 eV": 10.9, "1000 eV": 6.74}, "its_peak": {"eV": 90, "Å²": 20.7}, "BEB_rate_coefficient_for_Maxwellian_electrons_m³_per_s": {"kT = 2 eV": {"value": 3.2e-16, "with_the_methods'_highest_and_lowest_ionisation_energies": [3.2e-16, 4.2e-16]}, "kT = 3 eV": {"value": 2.7e-15, "with_the_methods'_highest_and_lowest_ionisation_energies": [2.7e-15, 3.1e-15]}, "kT = 5 eV": {"value": 1.9e-14, "with_the_methods'_highest_and_lowest_ionisation_energies": [1.9e-14, 2.1e-14]}, "kT = 10 eV": {"value": 1.2e-13, "with_the_methods'_highest_and_lowest_ionisation_energies": [1.2e-13, 1.2e-13]}}, "on_G₀W₀'s_levels": {"G₀W₀_levels_[binding_eV,kinetic_eV,electrons,make-up]": [[8.7, 71.8, 2, "64% Rh 4d"], [9.1, 78.0, 2, "74% Rh 4d, 20% O 2p"], [9.8, 63.1, 2, "36% N 2p, 33% O 2p"], [10.1, 70.4, 2, "48% Rh 4d, 33% O 2p"], [11.0, 64.9, 4, "78% O 2p"], [11.5, 64.2, 4, "78% O 2p"], [12.3, 60.1, 4, "48% O 2p"], [13.9, 37.8, 4, "42% C 2p, 26% H 1s"], [14.5, 35.6, 4, "48% C 2p, 31% H 1s"], [14.8, 51.0, 2, "49% N 2p, 22% Rh 4d"], [15.8, 41.0, 2, "45% C 2p, 35% O 2p"], [16.0, 42.9, 2, "41% O 2p, 40% C 2p"], [16.2, 50.1, 6, "44% O 2p, 27% C 2p"], [16.7, 53.2, 2, "52% O 2p"], [17.0, 40.6, 2, "43% N 2p, 22% H 1s"], [18.3, 57.8, 4, "36% O 2p"], [24.2, 39.6, 4, "48% C 2s, 24% H 1s"], [26.5, 52.9, 2, "64% N 2s, 28% H 1s"], [30.0, 78.8, 4, "68% O 2s, 27% C 2p"], [33.2, 67.9, 4, "53% O 2s, 25% C 2s"], [57.5, 65.7, 4, "100% Rh 4p", "DFT's"], [58.5, 65.4, 2, "98% Rh 4p", "DFT's"], [91.3, 44.0, 2, "98% Rh 4s", "DFT's"], [281.6, 435.5, 8, "99% C 1s", "DFT's"], [392.8, 601.4, 2, "100% N 1s", "DFT's"], [523.2, 793.8, 8, "100% O 1s", "DFT's"]], "BEB_cross_section_Å²": {"10 eV": 0.226, "12 eV": 1.14, "15 eV": 3.4, "20 eV": 8.44, "30 eV": 16.1, "50 eV": 23.0, "70 eV": 25.1, "100 eV": 25.1, "200 eV": 20.9, "500 eV": 12.8, "1000 eV": 7.9}, "its_peak": {"eV": 84, "Å²": 25.3}, "BEB_rate_coefficient_for_Maxwellian_electrons_m³_per_s": {"kT = 2 eV": 6.3e-16, "kT = 3 eV": 4.9e-15, "kT = 5 eV": 3.1e-14, "kT = 10 eV": 1.6e-13}, "agreement": "Its first level, at 8.68 eV, is 1% above ωB97M-V's vertical ionisation energy without its spin–orbit shift. Its peak is 23% above that on Hartree–Fock's levels, and its rate at kT = 3 eV is 82% above theirs."}, "in_ωB97M-V": {"dipole_moment_D": 0.38, "mean_polarisability_Å³": 16.5}, "atoms_in_ωB97X-D3(BJ)_Å": "Rh 0.000 0.000 0.000; N 0.349 -1.769 -0.300; H -0.171 -2.339 -0.958; H 1.088 -2.283 0.166; O 0.897 0.056 1.862; C 0.032 0.900 2.268; C 0.076 1.449 3.661; O -0.868 1.240 1.438; H -0.125 0.633 4.373; H -0.672 2.241 3.786; H 1.084 1.835 3.869; O 0.273 1.847 -0.923; C -0.496 1.485 -1.869; C -0.862 2.416 -2.984; O -0.966 0.303 -1.805; H -1.779 2.954 -2.697; H -1.064 1.849 -3.902; H -0.062 3.150 -3.143", "notes_on_the_results": {"doubts": ["ωB97M-V lies 0.37 eV outside the other functionals' range for the vertical ionisation energy, so the main value is unsure. In smaller compounds of transition metals where it did so, CCSD(T) usually lay towards the others."]}, "run_times": ["ωB97X-D3(BJ) relaxations of a neutral species, with its vibrations, and its single points in four functionals and with spin–orbit coupling, and its ions at that structure, its Hartree–Fock orbitals and its dipole in small fields, in PySCF (18 atoms): 1,962 s on 8 vCPUs (AMD EPYC).", "ωB97X-D3(BJ) single points of a neutral and its cation, with the neutral's Hartree–Fock orbitals and G0W0 levels, in PySCF (18 atoms): 229 s on 8 vCPUs (AMD EPYC)."]}